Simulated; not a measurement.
{"film": "Ru", "face": "Ru(0001)", "precursor": "Ru(EtCp)(dmpd)", "co_reactants": ["NH3"], "abbreviations": {"dmpd": "2,4-dimethylpentadienyl, C7H11", "Hdmpd": "2,4-dimethyl-1,3-pentadiene, C7H12", "EtCpH": "1-ethylcyclopentadiene, C7H10", "EtCp": "ethylcyclopentadienyl, C7H9"}, "about": "A calculated cycle of thermal atomic layer deposition (ALD), in growth on one face of the film itself, so it says nothing of nucleation on another material. Its values are calculated, and use a measurement only where they say so. The precursor and the process may never have been tried, and volatility wasn't calculated. * marks an adsorbed species, (g) a gas and (s) a solid. Formulas show which atoms are joined, and no multiple bonds.", "caveat": "In rev-vdW-DF2's tests of this slab with Cl, CO and an adatom, a finer k-mesh than the energies' moved an energy of adsorption by up to 0.01 eV (0.5%), a wider cell (where the site was the same) by 0.01 eV (0.6%), and more held layers by 0.07 eV (3.3%), where the percentages are of those energies' mean size.", "series": ["Thermal ALD on Ru(0001) with NH3, in which the metal's precursor changes", "Thermal ALD on Ru(0001) from Ru(EtCp)(dmpd), in which the co-reactant changes", "Thermal ALD from Ru(EtCp)(dmpd) and NH3, in which the film or its face changes"], "conditions": "Ru(EtCp)(dmpd) at 10 Pa for 2 s, then NH3 at 100 Pa for 10 s, each followed by 5 s in vacuum.", "method": {"slab": "The slab was cut from the crystal at rev-vdW-DF2's lattice (a = 2.711, c = 4.276 Å), and is 6.4 Å thick, with its lowest 50% of atoms held.", "dft": "Plane-wave PAW DFT in our DFT code. Each adsorbed fragment and each step was calculated alone on a slab about 11 to 14 Å wide. Learned potentials proposed poses and paths, and rev-vdW-DF2 gave the structures and the adsorbates' harmonic vibrations. r²SCAN+rVV10, optB88-vdW and RPBE are single points on those. optB88-vdW is close kin to rev-vdW-DF2, so their agreement shows little. RPBE has no dispersion, and can leave a molecule unbound on those structures, which acts as a false barrier to its landing, so its kinetics means little for bulky precursors.", "network": "The steps were listed by rule: the loss of each ligand, the scissions of small fragments, chosen transfers of H and of ligands, and the ways to volatile products. A step outside that list may be faster. A metal complex or silane that any of our cycles doses is taken only in the pose in which it lands, even where a step makes it on the face. Some have a form that is lower by 0.2 to about 2 eV, so such a step can be far too slow. A larger ligand breaks down only by the one or two routes that a rough search with the learned potential PET-MAD found easiest, and takes H in one order. That choice matters: for one Ru precursor, adding other cycles' carbon fragments cut the growth 7 to 600 times, and the precursor's own deposition thousands of times.", "rates": "Harmonic transition-state theory, on the adsorbates' own modes less a saddle's lowest, with those under 50 cm⁻¹ raised to that, and ideal gases with their full entropy. There's no tunnelling, and equivalent paths count once. Diffusion and a molecule's landing in its adsorbed state are assumed to have no barrier. An atom joins or leaves a solid, with no barrier, as a bare adatom. On a flat face a lone one usually lies well above the solid, so the last ligand may leave more easily at a real step or island. A metal atom can also do so with one of the face's O, as at a kink, and in a further run with one halogen. Either can give etching, which may or may not be real. Where DFT's layers of a compound film's own elements, or of Al or Zn, gather into islands, atoms also pass straight between those and the solids, which can speed etching as well as growth, though a step's values are a lone adatom's. Other atoms first have to leave theirs.", "simulation": "Our own mean-field rate equations, with 15 sites a nm² and nothing fitted to measurements, ran from the clean face for up to 100 cycles. Residues can go on building up for thousands, so even a growth that isn't marked as still changing may later fall, or stop. By-products never return, one with a metal, Si or B but no C or H leaves no faster than its vapour pressure in that functional allows (where it isn't also a reactant, and the calculated solids and 100 Pa of O2 can make it up; RPBE's is often many powers of ten above the others', and can give false etching), and the face keeps its structure. In a cycle, residues stay on top and block the face, and a solid that their chemical potentials favour is only noted. The precursor was also run by itself, on the steps that all its cycles on this face share, and once more with its metal's carbides, nitrides, oxides and phosphides free to grow and one atomic layer of the film within reach. Any carbon of its own can also become graphite, with no barrier, in a third such run, and in no other. In those three its own O, and its N except on a nitride, are crowded as its other fragments are. No other solid has a surface of its own, so the model can miss the growth of an oxide that ends a real window. The cycles ended sooner only where they repeated exactly, or were very slow to integrate. Any others are marked as still changing if their deposit varied by over 5% plus 0.005 atoms a nm² in the last 30, unless they swing. A swing's mean can depend on the time steps. Bare foreign adatoms that are under 1e-20 a site name no solid, unless the face also holds islands of them, or bare carbon chains.", "crowding": "A fragment's binding weakens as in DFT's layers of it, or of one with the same two or more atoms other than H, and steeply beyond the densest, which a small cell can make too sharp for a large ligand. Any other, and NH3, is raised by the layer's spreading pressure times its van der Waals footprint, and if it's volatile by at most its binding. Any attraction in DFT's layers is left out, unless single atoms gather into islands. A gas with a calculated vapour pressure counts as volatile above 1e-4 Pa, a sharp switch that can itself start or stop the growth. Only this cycle's own layers lend their curves, so another cycle on this face may crowd the same fragment differently. A molecule that may lie on top of the layer takes almost no room, so one that evaporates slowly can pile up past a layer. A metal complex's saddle is raised as its reactants are, and any other by the mean of its two sides. There are no hydrogen bonds between unlike species, so NH3 and H2O are hindered too much. In 5678 of our rev-vdW-DF2 calculations of a fragment or a saddle in a layer of another, made after this rule was chosen, the mean rise was 0.52 eV, and 0.80 eV by this rule, whose mean error was 0.50 eV (77% of the rises' mean size). 40% of those layers were of O, CO, Cl or F, and 75% on pure metals. A full layer can jam, since a step's products need their whole size in it, which can give a false lack of growth. Growth can be very sensitive to those sizes: making one residue 7% smaller cut one cycle's a hundredfold, and giving fragments that differ only in H their own sizes, in place of one, moved some onsets by over 200 K, in several functionals alike. The model also assumes that H crowds only H, that bare metal atoms crowd only each other, that a co-reactant's own O, N, halogen, Si, B, Al or Zn species crowd only each other (but for O beside a halide or oxide precursor), and that all the rest crowd each other. In DFT's layers those groups do crowd each other. The assumption stands in for a real layer's defects and for reactions on top of it, so the groups' amounts can add up to more than a real face holds. One further run has a single group. Where a layer was calculated in two cells, and its lone fragment binds more strongly in the wider one than in the narrower, that gain is left out, as is any smaller repulsion."}, "checks_against_measurements": ["This model missed our pass mark against published processes (70% of each outcome right, and temperatures within 50 K, better than guessing their median and 75% in order). So did an earlier version, whose cases guided its changes. It ran at its own doses, on flat faces, and is fitted to no case, but wasn't built blind to any. Growth counted, self-limited or not, at any temperature that the paper tried, unless one foreign solid stayed favoured. The figures are rev-vdW-DF2's. Its new cases are too few for a pass. Of 6 processes that grew the metal, it grew it in 3, but all of those are just old cases with one more dose. In 6 that grew an oxide or a nitride, it grew no metal, but nothing else either. For 7 precursors, its temperatures of decomposition were a mean 219 K from the published ones (42% of the absolute temperature; +162 K with its sign), or 120 K (23%; +40 K) if their carbon can become graphite, against 85 K for guessing their median. Many of the published ones are only upper bounds, and one is disputed. On the old cases, which are no test of the changes, it grew the metal in 19 of the 24 that did (RPBE in 4, and rev-vdW-DF2 in 2 if every adsorbate crowds every other), and wrongly in 3 of the 11 that didn't. It was off by 78 K (16%; +58 K) in 18 lowest reported temperatures of growth, against 47 K for guessing, and by 267 K (50%; +255 K) in 8 of decomposition, or 126 K (24%; +37 K) with graphite, against 86 K. Temperatures outside 50 to 650 °C count as those ends, and without graphite 9 of the 15 precursors didn't decompose below 650 °C. Most of the processes that grew the metal burn the ligands of Ru, Rh or Ir, and none confirms the model's growth from a chloride, or of a silicide or an aluminide.", "Against the tabulated enthalpies of 26 whole reactions of 12 precursors (halides, carbonyls and RuO₄), for each molecule of precursor, the mean absolute error was 1.57 eV (47% of the mean size) in rev-vdW-DF2, 1.59 (47%) in r²SCAN+rVV10, 1.94 (57%) in optB88-vdW and 1.76 (52%) in RPBE. Every one was too far uphill in every method, so the methods' spread doesn't show this error. VASP repeated three of them in all but RPBE, and was a further 0.05 to 0.36 eV uphill (2% to 13% of the error). In rev-vdW-DF2, 93 differences between them of over 0.3 eV (5.1 on average) were 15% off, and 95% had the right sign. So rev-vdW-DF2 missed our pass mark (0.5 eV and 15%). For 3 that burn two precursors' ligands, the mean absolute error was 5.53 eV (8.9% of the mean size) in rev-vdW-DF2, 4.46 (7.1%) in r²SCAN+rVV10, 5.67 (9.1%) in optB88-vdW and 4.88 (7.8%) in RPBE. So rev-vdW-DF2 missed our pass mark (the same).", "Against 15 barriers of small molecules on Ru, Rh, Ir and NiAl, derived from measurements (three are those of functionals that match molecular beams, one of them RPBE), the mean absolute error was 0.41 eV (46% of the mean size) in rev-vdW-DF2, 0.50 (55%) in r²SCAN+rVV10, 0.35 (39%) in optB88-vdW and 0.16 (18%) in RPBE. On average rev-vdW-DF2 put the 7 from the gas 0.56 eV (77%) too low, the 5 splittings on the surface 0.29 eV (31%) too low and the 3 recombinations 0.28 eV (22%) too high. In rev-vdW-DF2, 29 differences between them of over 0.2 eV (0.87 on average) were 58% off, and 86% had the right sign. So rev-vdW-DF2 missed our pass mark (0.2 eV and 25%, with differences under 50% off and 85% right in sign). RPBE met it. Trends between faces are barely tested. No measured case had a halogen, a precursor or a large ligand, or was on Mo or a silicide.", "Against 9 binding energies of H, O and small molecules on Ru, Rh and Ir, derived from measurements, the mean absolute error was 0.33 eV (29% of the mean size) in rev-vdW-DF2, 0.49 (43%) in r²SCAN+rVV10, 0.33 (29%) in optB88-vdW and 0.29 (25%) in RPBE. In rev-vdW-DF2, all of them were too strong. RPBE's error is mostly that of NH₃ and two alkanes, which it binds too weakly or not at all. In rev-vdW-DF2, 7 differences between them of over 0.2 eV (0.61 on average) were 25% off, and 100% had the right sign. So rev-vdW-DF2 missed our pass mark (0.2 eV and 25%, with differences under 50% off and 85% right in sign). Trends between faces are barely tested. No measured case had a halogen, a precursor or a large ligand, or was on Mo or a compound."], "this_network": {"fragments": 90, "steps": {"with a saddle": 116, "with an estimated top": 3}, "layers": 13}, "how_steps_are_given": "Each functional's list is the reaction energy and the barrier (electronic, in eV), and log10 of the rate constant per second at 200, 300 and 400 °C. All are for the bare face, and count from reactants that lie apart, so crowding changes them. A rate is the constant times each reactant's coverage, and a landing's is for one site at its dose's pressure. The bonds and the prefactor are rev-vdW-DF2's, and the prefactor goes with the electronic barrier at 300 °C. The lists of fastest steps rank only scissions, chosen transfers and desorption, and not additions or most other reverse steps, which may be faster.", "cycle": {"simulation": "rev-vdW-DF2's at 450 °C", "outcome": "self-limited growth", "its last cycle's balance for each Ru atom, to two figures, without traces but with side reactions, which an endless supply of gas can make huge": "Ru(EtCp)(dmpd)(g) + 18 NH3(g) → Ru(s) + 14 HCN(g) + 30 H2(g) + 1.9 N2(g)", "route": "One closed route along that cycle's net flows, for one unit of Ru. Others run beside it, so its net reaction needn't be the balance.", "net": {"reaction": "Ru(EtCp)(dmpd)(g) + 14 NH3(g) → Ru(s) + 14 HCN(g) + 24 H2(g)", "electronic energy, and free energy at 200, 300 and 400 °C with each gas at 1 bar, in eV": {"rev-vdW-DF2": [30.82, 10.53, 7.45, 4.31], "r²SCAN+rVV10": [34.41, 14.12, 11.04, 7.9], "optB88-vdW": [29.27, 8.98, 5.91, 2.77], "RPBE": [28.67, 8.38, 5.3, 2.17]}, "agreement": "The functionals agree on the sign at 300 °C, where they differ by up to 5.74 eV, or 77% of its mean size.", "by_other_methods": {"about": "Enthalpy at 298 K, partly from measurement. The gases and the solid's free atoms are in each method, in Gaussians, with rev-vdW-DF2's vibrations. The atoms condense by their elements' measured enthalpies of sublimation (CRC Handbook, 2000), and a compound forms from its elements in rev-vdW-DF2. It has no spin–orbit coupling, whose lowering of a heavy atom would put deposition further downhill. No rate or simulation uses it. Against the tabulated enthalpies of 12 reductions of gaseous halides and oxides by H₂, the mean absolute error was 0.46 eV (20% of the mean size) in ωB97M-V, 0.55 (23%) in ωB97M(2) and 0.35 (15%) in CCSD(T). So ωB97M-V missed our pass mark (0.5 eV and 15%). On the 26 reactions by which the slabs' methods were checked, the mean absolute error was 0.72 eV (21% of the mean size) in ωB97M-V, 0.85 (25%) in ωB97M(2) and 0.32 (9.4%) in CCSD(T). On the 3 that burn ligands, the mean absolute error was 1.68 eV (2.7% of the mean size) in ωB97M-V, 1.68 (2.7%) in ωB97M(2) and 0.32 (2.1%) in CCSD(T) (on the 1 that gave a value). No scored case had Rh or Ir.", "enthalpy_at_25_°C_eV": {"CCSD(T)": 24.46, "ωB97M-V": 26.07, "ωB97M(2)": 25.59}}}, "doses": [{"dose": "Ru(EtCp)(dmpd)", "sum": "Ru(EtCp)(dmpd)(g) + N* → Ru(s) + CCHCHC(C)CHC* + HCN(g) + 2 CCHC* + 7 H2(g)", "steps": [{"step": "Ru(EtCp)(dmpd)(g) → Ru(EtCp)(dmpd)*", "rev-vdW-DF2": [-1.49, 0.0, 3.7, 3.6, 3.6], "r²SCAN+rVV10": [-1.93, 0.0, 3.7, 3.6, 3.6], "optB88-vdW": [-1.49, 0.0, 3.7, 3.6, 3.6], "RPBE": [0.62, 0.62, -7.1, -5.9, -5.0]}, {"step": "Ru(EtCp)(dmpd)* → Ru(CH3C(CH)CHC(CH2)CH3)(EtCp)* + H*", "rev-vdW-DF2": [-2.95, 0.38, 10.8, 11.2, 11.5], "r²SCAN+rVV10": [-3.11, 0.36, 11.1, 11.4, 11.6], "optB88-vdW": [-2.75, 0.55, 9.0, 9.7, 10.2], "RPBE": [-1.98, 1.07, 3.5, 5.1, 6.3], "bonds_at_the_saddle": "C–H 1.45 Å", "log10_prefactor": 14.5}, {"step": "Ru(CH3C(CH)CHC(CH2)CH3)(EtCp)* → Ru(EtCp)* + CH3C(CH)CHC(CH2)CH3*", "rev-vdW-DF2": [-0.31, 0.37, 9.3, 9.9, 10.4], "r²SCAN+rVV10": [-0.4, 0.34, 9.7, 10.2, 10.6], "optB88-vdW": [-0.29, 0.43, 8.7, 9.4, 9.9], "RPBE": [-0.49, 0.33, 9.8, 10.3, 10.7], "bonds_at_the_saddle": "Ru–C 2.72 Å", "log10_prefactor": 13.2}, {"step": "Ru(EtCp)* → Ru(cyclo[C(CHCH3)CHCHCHCH])* + H*", "rev-vdW-DF2": [-0.16, 0.72, 6.3, 7.3, 8.1], "r²SCAN+rVV10": [-0.23, 0.71, 6.4, 7.4, 8.2], "optB88-vdW": [0.09, 0.83, 5.1, 6.3, 7.2], "RPBE": [0.87, 1.09, 2.3, 4.0, 5.3], "bonds_at_the_saddle": "C–H 1.62 Å", "log10_prefactor": 13.6}, {"step": "Ru(cyclo[C(CHCH3)CHCHCHCH])* → Ru* + cyclo[C(CHCH3)CHCHCHCH]*", "rev-vdW-DF2": [-0.47, 0.45, 7.8, 8.7, 9.4], "r²SCAN+rVV10": [-0.49, 0.44, 8.0, 8.9, 9.5], "optB88-vdW": [-0.51, 0.43, 8.1, 8.9, 9.6], "RPBE": [-0.56, 0.45, 7.9, 8.8, 9.4], "bonds_at_the_saddle": "Ru–C 2.54 Å", "log10_prefactor": 12.7}, {"step": "CH3C(CH)CHC(CH2)CH3* → CH3C(C)CHC(CH2)CH3* + H*", "rev-vdW-DF2": [-0.42, 0.18, 12.1, 12.3, 12.5], "r²SCAN+rVV10": [-0.47, 0.18, 12.1, 12.4, 12.5], "optB88-vdW": [-0.4, 0.21, 11.8, 12.1, 12.3], "RPBE": [-0.41, 0.2, 11.9, 12.2, 12.4], "bonds_at_the_saddle": "C–H 1.56 Å", "log10_prefactor": 13.9}, {"step": "CH3C(C)CHC(CH2)CH3* → CH3C(C)CHC(CH)CH3* + H*", "rev-vdW-DF2": [-0.51, 0.31, 10.9, 11.3, 11.6], "r²SCAN+rVV10": [-0.6, 0.26, 11.5, 11.8, 12.0], "optB88-vdW": [-0.42, 0.4, 10.0, 10.6, 11.0], "RPBE": [-0.48, 0.34, 10.6, 11.1, 11.4], "bonds_at_the_saddle": "C–H 1.48 Å", "log10_prefactor": 14.0}, {"step": "CH3C(C)CHC(CH)CH3* → CH3C(C)CHC(C)CH3* + H*", "rev-vdW-DF2": [-0.4, 0.16, 12.3, 12.5, 12.6], "r²SCAN+rVV10": [-0.44, 0.16, 12.4, 12.6, 12.7], "optB88-vdW": [-0.39, 0.19, 12.1, 12.3, 12.5], "RPBE": [-0.4, 0.17, 12.2, 12.4, 12.6], "bonds_at_the_saddle": "C–H 1.56 Å", "log10_prefactor": 13.9}, {"step": "cyclo[C(CHCH3)CHCHCHCH]* → cyclo[C(CHCH2)CHCHCHCH]* + H*", "rev-vdW-DF2": [-0.41, 0.56, 8.0, 8.8, 9.4], "r²SCAN+rVV10": [-0.52, 0.54, 8.2, 9.0, 9.6], "optB88-vdW": [-0.26, 0.66, 6.9, 7.9, 8.7], "RPBE": [-0.18, 0.69, 6.5, 7.6, 8.4], "bonds_at_the_saddle": "C–H 1.38 Å", "log10_prefactor": 13.7}, {"step": "cyclo[C(CHCH2)CHCHCHCH]* → cyclo[C(CHCH)CHCHCHCH]* + H*", "rev-vdW-DF2": [-0.18, 0.42, 9.8, 10.3, 10.7], "r²SCAN+rVV10": [-0.22, 0.42, 9.8, 10.4, 10.8], "optB88-vdW": [-0.1, 0.49, 9.0, 9.7, 10.2], "RPBE": [-0.09, 0.5, 8.9, 9.6, 10.1], "bonds_at_the_saddle": "C–H 1.59 Å", "log10_prefactor": 14.0}, {"step": "CH3C(C)CHC(C)CH3* → CH3C(C)CH* + CH3CC*", "rev-vdW-DF2": [0.49, 1.47, -1.6, 1.1, 2.9], "r²SCAN+rVV10": [0.43, 1.51, -2.0, 0.7, 2.6], "optB88-vdW": [0.57, 1.55, -2.4, 0.4, 2.4], "RPBE": [0.4, 1.47, -1.5, 1.1, 2.9], "bonds_at_the_saddle": "C–C 2.09 Å", "log10_prefactor": 14.0}, {"step": "cyclo[C(CHCH)CHCHCHCH]* → cyclo[C(CHC)CHCHCHCH]* + H*", "rev-vdW-DF2": [-0.24, 0.36, 10.5, 11.0, 11.4], "r²SCAN+rVV10": [-0.29, 0.35, 10.5, 11.0, 11.4], "optB88-vdW": [-0.18, 0.4, 10.0, 10.6, 11.0], "RPBE": [-0.21, 0.38, 10.2, 10.8, 11.2], "bonds_at_the_saddle": "C–H 1.61 Å", "log10_prefactor": 14.1}, {"step": "cyclo[C(CHC)CHCHCHCH]* → CHCHCHC(CH)CHC*", "rev-vdW-DF2": [0.29, 0.95, 3.1, 4.8, 6.0], "r²SCAN+rVV10": [0.22, 1.0, 2.5, 4.3, 5.5], "optB88-vdW": [0.44, 1.01, 2.5, 4.2, 5.5], "RPBE": [0.43, 1.0, 2.5, 4.3, 5.5], "bonds_at_the_saddle": "C–C 1.99 Å", "log10_prefactor": 13.1}, {"step": "CHCHCHC(CH)CHC* → CCHCHC(CH)CHC* + H*", "rev-vdW-DF2": [-0.34, 0.25, 11.5, 11.8, 12.1], "r²SCAN+rVV10": [-0.38, 0.25, 11.5, 11.8, 12.1], "optB88-vdW": [-0.31, 0.27, 11.2, 11.6, 11.9], "RPBE": [-0.33, 0.25, 11.4, 11.8, 12.0], "bonds_at_the_saddle": "C–H 1.60 Å", "log10_prefactor": 14.0}, {"step": "CCHCHC(CH)CHC* → CCHCHC(C)CHC* + H*", "rev-vdW-DF2": [-0.23, 0.34, 10.6, 11.2, 11.6], "r²SCAN+rVV10": [-0.27, 0.39, 10.1, 10.7, 11.2], "optB88-vdW": [-0.18, 0.29, 11.2, 11.6, 12.0], "RPBE": [-0.19, 0.18, 12.4, 12.6, 12.8], "bonds_at_the_saddle": "C–H 1.61 Å", "log10_prefactor": 14.2}, {"step": "CH3C(C)CH* → CH3C(C)C* + H*", "rev-vdW-DF2": [0.07, 0.63, 7.6, 8.6, 9.3], "r²SCAN+rVV10": [0.05, 0.65, 7.5, 8.5, 9.2], "optB88-vdW": [0.16, 0.71, 6.8, 7.9, 8.7], "RPBE": [0.14, 0.7, 6.9, 8.0, 8.7], "bonds_at_the_saddle": "C–H 1.66 Å", "log10_prefactor": 14.2}, {"step": "CH3C(C)C* → CH3CC* + C*", "rev-vdW-DF2": [-0.26, 0.82, 5.0, 6.5, 7.6], "r²SCAN+rVV10": [-0.4, 0.82, 5.1, 6.6, 7.6], "optB88-vdW": [-0.23, 0.82, 5.0, 6.5, 7.6], "RPBE": [-0.21, 0.84, 4.9, 6.4, 7.5], "bonds_at_the_saddle": "C–C 2.05 Å", "log10_prefactor": 13.8}, {"step": "CH3CC* → CH3C* + C*", "times": "2", "rev-vdW-DF2": [-0.33, 0.95, 3.1, 4.8, 6.0], "r²SCAN+rVV10": [-0.43, 0.98, 2.9, 4.6, 5.9], "optB88-vdW": [-0.35, 0.95, 3.2, 4.9, 6.1], "RPBE": [-0.28, 0.96, 3.0, 4.7, 5.9], "bonds_at_the_saddle": "C–C 2.07 Å", "log10_prefactor": 13.2}, {"step": "CH3C* → CH2C* + H*", "times": "2", "rev-vdW-DF2": [-0.1, 0.47, 8.3, 8.9, 9.4], "r²SCAN+rVV10": [-0.18, 0.42, 8.8, 9.3, 9.8], "optB88-vdW": [-0.01, 0.56, 7.3, 8.1, 8.7], "RPBE": [0.08, 0.64, 6.5, 7.5, 8.2], "bonds_at_the_saddle": "C–H 1.61 Å", "log10_prefactor": 13.1}, {"step": "CH2C* → CHC* + H*", "times": "2", "rev-vdW-DF2": [-0.1, 0.81, 6.2, 7.5, 8.4], "r²SCAN+rVV10": [-0.18, 0.77, 6.6, 7.8, 8.7], "optB88-vdW": [0.03, 0.94, 4.8, 6.3, 7.4], "RPBE": [0.05, 0.93, 4.9, 6.4, 7.4], "bonds_at_the_saddle": "C–H 1.48 Å", "log10_prefactor": 14.6}, {"step": "CHC* + C* → CCHC*", "times": "2", "rev-vdW-DF2": [0.33, 1.23, 0.0, 2.3, 3.9], "r²SCAN+rVV10": [0.47, 1.34, -1.1, 1.4, 3.1], "optB88-vdW": [0.3, 1.25, -0.1, 2.2, 3.8], "RPBE": [0.27, 1.23, 0.1, 2.3, 3.9], "bonds_at_the_saddle": "C–C 1.90 Å", "log10_prefactor": 13.1}, {"step": "C* + N* → CN*", "rev-vdW-DF2": [0.95, 2.32, -10.8, -6.6, -3.6], "r²SCAN+rVV10": [1.06, 2.52, -13.0, -8.4, -5.1], "optB88-vdW": [0.9, 2.32, -10.9, -6.6, -3.6], "RPBE": [0.79, 2.24, -10.0, -5.8, -2.9], "bonds_at_the_saddle": "C–N 1.90 Å", "log10_prefactor": 13.8}, {"step": "CN* + H* → HCN*", "rev-vdW-DF2": [0.1, 0.85, 4.3, 5.9, 7.0], "r²SCAN+rVV10": [0.2, 0.9, 3.7, 5.4, 6.6], "optB88-vdW": [0.11, 0.86, 4.2, 5.8, 6.9], "RPBE": [0.16, 0.84, 4.4, 6.0, 7.1], "bonds_at_the_saddle": "C–H 1.47 Å", "log10_prefactor": 13.4}, {"step": "HCN* → HCN(g)", "rev-vdW-DF2": [2.05, 2.05, -4.6, -0.9, 1.7], "r²SCAN+rVV10": [2.3, 2.3, -7.3, -3.1, -0.2], "optB88-vdW": [1.86, 1.86, -2.7, 0.7, 3.1], "RPBE": [1.21, 1.21, 4.3, 6.4, 8.0], "log10_prefactor": 17.1}, {"step": "2 H* → H2*, with no saddle by assumption", "times": "7", "note": "Many starts of H2* fell apart as they relaxed on the learned potential PET-MAD, so the simulation lets it split and rejoin with no saddle, beside any path that has one. DFT didn't test that.", "reaction_energy_eV": {"rev-vdW-DF2": 0.71, "r²SCAN+rVV10": 0.77, "optB88-vdW": 0.67, "RPBE": 0.66}}, {"step": "H2* → H2(g)", "times": "7", "rev-vdW-DF2": [0.52, 0.52, 9.1, 9.9, 10.5], "r²SCAN+rVV10": [0.69, 0.69, 7.3, 8.5, 9.3], "optB88-vdW": [0.44, 0.44, 9.9, 10.6, 11.1], "RPBE": [0.28, 0.28, 11.6, 12.0, 12.3], "log10_prefactor": 14.5}, {"step": "Ru* → Ru(s)", "reaction_energy_eV": {"rev-vdW-DF2": -1.34, "r²SCAN+rVV10": -1.37, "optB88-vdW": -1.26, "RPBE": -1.24}}]}, {"dose": "NH3", "sum": "CCHCHC(C)CHC* + 2 CCHC* + 14 NH3(g) → 13 HCN(g) + 17 H2(g) + N*", "steps": [{"step": "CCHCHC(C)CHC* → CCHCHCCHC* + C*", "rev-vdW-DF2": [-0.17, 0.99, 3.0, 4.8, 6.1], "r²SCAN+rVV10": [-0.28, 1.05, 2.4, 4.3, 5.7], "optB88-vdW": [-0.17, 0.9, 4.0, 5.6, 6.8], "RPBE": [-0.19, 0.83, 4.7, 6.3, 7.3], "bonds_at_the_saddle": "C–C 2.16 Å", "log10_prefactor": 13.5}, {"step": "CCHCHCCHC* → CCHCHC* + CHC*", "rev-vdW-DF2": [-0.03, 1.11, 2.3, 4.3, 5.7], "r²SCAN+rVV10": [-0.11, 1.12, 2.2, 4.2, 5.6], "optB88-vdW": [0.01, 1.16, 1.7, 3.8, 5.3], "RPBE": [-0.05, 1.13, 2.1, 4.1, 5.6], "bonds_at_the_saddle": "C–C 1.89 Å", "log10_prefactor": 14.0}, {"step": "CCHCHC* → CHCHC* + C*", "rev-vdW-DF2": [0.28, 1.3, -0.4, 1.9, 3.6], "r²SCAN+rVV10": [0.14, 1.3, -0.4, 2.0, 3.6], "optB88-vdW": [0.3, 1.33, -0.7, 1.7, 3.4], "RPBE": [0.34, 1.35, -1.0, 1.5, 3.2], "bonds_at_the_saddle": "C–C 2.00 Å", "log10_prefactor": 13.4}, {"step": "CHCHC* → CCHC* + H*", "rev-vdW-DF2": [0.09, 0.65, 7.6, 8.6, 9.3], "r²SCAN+rVV10": [0.06, 0.66, 7.5, 8.5, 9.2], "optB88-vdW": [0.17, 0.73, 6.7, 7.9, 8.7], "RPBE": [0.14, 0.7, 7.0, 8.1, 8.9], "bonds_at_the_saddle": "C–H 1.67 Å", "log10_prefactor": 14.3}, {"step": "CCHC* → CHC* + C*", "times": "3", "rev-vdW-DF2": [-0.33, 0.91, 4.3, 5.9, 7.1], "r²SCAN+rVV10": [-0.47, 0.86, 4.7, 6.3, 7.4], "optB88-vdW": [-0.3, 0.95, 3.9, 5.6, 6.8], "RPBE": [-0.27, 0.96, 3.7, 5.5, 6.7], "bonds_at_the_saddle": "C–C 1.90 Å", "log10_prefactor": 13.9}, {"step": "NH3(g) → NH3*", "times": "14", "rev-vdW-DF2": [-1.19, 0.0, 5.3, 5.2, 5.2], "r²SCAN+rVV10": [-1.3, 0.0, 5.3, 5.2, 5.2], "optB88-vdW": [-1.17, 0.0, 5.3, 5.2, 5.2], "RPBE": [-0.64, 0.0, 5.3, 5.2, 5.2]}, {"step": "CHC* → CH* + C*", "times": "4", "rev-vdW-DF2": [-0.3, 1.04, 2.1, 3.9, 5.3], "r²SCAN+rVV10": [-0.41, 1.07, 1.8, 3.7, 5.1], "optB88-vdW": [-0.32, 1.03, 2.2, 4.0, 5.4], "RPBE": [-0.26, 1.05, 2.0, 3.9, 5.2], "bonds_at_the_saddle": "C–C 2.12 Å", "log10_prefactor": 13.1}, {"step": "NH3* → NH2* + H*", "times": "14", "rev-vdW-DF2": [-0.18, 1.21, 1.0, 3.0, 4.4], "r²SCAN+rVV10": [-0.24, 1.24, 0.7, 2.8, 4.2], "optB88-vdW": [-0.12, 1.27, 0.4, 2.5, 3.9], "RPBE": [-0.01, 1.36, -0.6, 1.7, 3.2], "bonds_at_the_saddle": "N–H 1.42 Å", "log10_prefactor": 13.7}, {"step": "NH2* → NH* + H*", "times": "14", "rev-vdW-DF2": [-0.68, 0.69, 7.2, 8.2, 9.0], "r²SCAN+rVV10": [-0.77, 0.69, 7.2, 8.2, 9.0], "optB88-vdW": [-0.62, 0.75, 6.6, 7.7, 8.5], "RPBE": [-0.55, 0.79, 6.1, 7.3, 8.2], "bonds_at_the_saddle": "N–H 1.36 Å", "log10_prefactor": 14.3}, {"step": "CH* → C* + H*", "times": "4", "rev-vdW-DF2": [0.05, 0.84, 5.2, 6.6, 7.6], "r²SCAN+rVV10": [-0.04, 0.82, 5.4, 6.8, 7.8], "optB88-vdW": [0.11, 0.9, 4.6, 6.1, 7.2], "RPBE": [0.12, 0.9, 4.7, 6.2, 7.2], "bonds_at_the_saddle": "C–H 1.62 Å", "log10_prefactor": 14.1}, {"step": "NH* → H* + N*", "times": "14", "rev-vdW-DF2": [-0.18, 1.07, 3.3, 5.1, 6.3], "r²SCAN+rVV10": [-0.25, 1.1, 3.0, 4.8, 6.1], "optB88-vdW": [-0.13, 1.12, 2.9, 4.7, 6.0], "RPBE": [-0.15, 1.09, 3.2, 5.0, 6.2], "bonds_at_the_saddle": "N–H 1.44 Å", "log10_prefactor": 14.5}, {"step": "C* + N* → CN*", "times": "13", "values": "as above"}, {"step": "CN* + H* → HCN*", "times": "13", "values": "as above"}, {"step": "HCN* → HCN(g)", "times": "13", "values": "as above"}, {"step": "2 H* → H2*, with no saddle by assumption", "times": "17", "values": "as above"}, {"step": "H2* → H2(g)", "times": "17", "values": "as above"}]}]}, "competing_reactions": {"fastest_steps_of_each_reactant_and_ligand": {"Ru(EtCp)(dmpd)*": [{"step": "Ru(EtCp)(dmpd)* → Ru(CH3C(CH)CHC(CH2)CH3)(EtCp)* + H*", "values": "as above"}, {"step": "Ru(EtCp)(dmpd)* → Ru(cyclo[C(CHCH3)CHCHCHCH])(dmpd)* + H*", "rev-vdW-DF2": [-2.78, 0.31, 10.2, 10.6, 10.9], "r²SCAN+rVV10": [-3.01, 0.33, 9.9, 10.4, 10.7], "optB88-vdW": [-2.47, 0.43, 8.9, 9.5, 10.0], "RPBE": [-1.11, 0.55, 7.6, 8.4, 9.1], "bonds_at_the_saddle": "C–H 1.43 Å", "log10_prefactor": 13.3}, {"step": "Ru(EtCp)(dmpd)* → Ru(EtCp)* + dmpd*", "note": "Its top isn't a converged saddle, but is held where a learned potential's was.", "rev-vdW-DF2": [-2.82, 0.77, 5.0, 6.3, 7.2], "r²SCAN+rVV10": [-3.05, 0.83, 4.3, 5.8, 6.8], "optB88-vdW": [-2.63, 0.8, 4.6, 6.0, 7.0], "RPBE": [-2.04, 0.89, 3.7, 5.3, 6.3], "log10_prefactor": 13.1}, {"step": "Ru(EtCp)(dmpd)* → Ru(EtCp)(dmpd)(g)", "rev-vdW-DF2": [1.49, 1.49, 1.3, 4.0, 6.0], "r²SCAN+rVV10": [1.93, 1.93, -3.4, 0.2, 2.7], "optB88-vdW": [1.49, 1.49, 1.3, 4.0, 6.0], "RPBE": [-0.62, 0.0, 13.0, 13.1, 13.1], "log10_prefactor": 17.2}], "NH3*": [{"step": "NH3* → NH3(g)", "rev-vdW-DF2": [1.19, 1.19, 3.7, 5.6, 7.0], "r²SCAN+rVV10": [1.3, 1.3, 2.4, 4.6, 6.1], "optB88-vdW": [1.17, 1.17, 3.9, 5.8, 7.2], "RPBE": [0.64, 0.64, 9.5, 10.4, 11.1], "log10_prefactor": 16.1}, {"step": "NH3* → NH2* + H*", "values": "as above"}, {"step": "NH3* + N* → NH2* + NH*", "rev-vdW-DF2": [0.0, 1.21, 0.8, 2.8, 4.2], "r²SCAN+rVV10": [0.01, 1.29, 0.1, 2.2, 3.6], "optB88-vdW": [0.01, 1.22, 0.8, 2.8, 4.2], "RPBE": [0.14, 1.29, 0.0, 2.1, 3.6], "bonds_at_the_saddle": "N–H 1.17 Å, N–H 1.58 Å", "log10_prefactor": 13.5}], "dmpd*": [{"step": "dmpd* → CH3C(CH)CHC(CH2)CH3* + H*", "rev-vdW-DF2": [-0.44, 0.32, 10.8, 11.2, 11.5], "r²SCAN+rVV10": [-0.46, 0.3, 11.1, 11.5, 11.7], "optB88-vdW": [-0.41, 0.39, 10.1, 10.6, 11.0], "RPBE": [-0.43, 0.35, 10.5, 11.0, 11.3], "bonds_at_the_saddle": "C–H 1.56 Å", "log10_prefactor": 14.1}], "(EtCp)*": [{"step": "(EtCp)* → cyclo[C(CHCH3)CHCHCHCH]* + H*", "rev-vdW-DF2": [-0.63, 0.17, 12.1, 12.3, 12.4], "r²SCAN+rVV10": [-0.68, 0.17, 12.1, 12.2, 12.4], "optB88-vdW": [-0.57, 0.24, 11.4, 11.7, 11.9], "RPBE": [-0.48, 0.24, 11.3, 11.6, 11.8], "bonds_at_the_saddle": "C–H 1.46 Å", "log10_prefactor": 13.7}]}, "the_precursor_alone": {"about": "One dose and purge of the precursor on the clean face at 400 °C, in rev-vdW-DF2's simulation.", "gases_given_off_less_taken_up_per_nm2": {"H2(g)": 9.0, "Ru(EtCp)(dmpd)(g)": -1.3}, "left_on_each_nm2": {"CCHCHC*": 2.2, "CCHCHC(C)CHC*": 1.1, "CCHC*": 0.38, "CCHCHCCHC*": 0.095}, "one_of_its_routes": "Ru(EtCp)(dmpd)(g) → Ru(s) + CCHCHC(C)CHC* + CCHCHC* + CCHC* + 7 H2(g)", "steps": [{"step": "Ru(EtCp)(dmpd)(g) → Ru(EtCp)(dmpd)*", "values": "as above"}, {"step": "Ru(EtCp)(dmpd)* → Ru(CH3C(CH)CHC(CH2)CH3)(EtCp)* + H*", "values": "as above"}, {"step": "Ru(CH3C(CH)CHC(CH2)CH3)(EtCp)* → Ru(EtCp)* + CH3C(CH)CHC(CH2)CH3*", "values": "as above"}, {"step": "Ru(EtCp)* → Ru(cyclo[C(CHCH3)CHCHCHCH])* + H*", "values": "as above"}, {"step": "Ru(cyclo[C(CHCH3)CHCHCHCH])* → Ru* + cyclo[C(CHCH3)CHCHCHCH]*", "values": "as above"}, {"step": "CH3C(CH)CHC(CH2)CH3* → CH3C(C)CHC(CH2)CH3* + H*", "values": "as above"}, {"step": "CH3C(C)CHC(CH2)CH3* → CH3C(C)CHC(CH)CH3* + H*", "values": "as above"}, {"step": "CH3C(C)CHC(CH)CH3* → CH3C(C)CHC(C)CH3* + H*", "values": "as above"}, {"step": "cyclo[C(CHCH3)CHCHCHCH]* → cyclo[C(CHCH2)CHCHCHCH]* + H*", "values": "as above"}, {"step": "cyclo[C(CHCH2)CHCHCHCH]* → cyclo[C(CHCH)CHCHCHCH]* + H*", "values": "as above"}, {"step": "CH3C(C)CHC(C)CH3* → CH3C(C)CH* + CH3CC*", "values": "as above"}, {"step": "cyclo[C(CHCH)CHCHCHCH]* → cyclo[C(CHC)CHCHCHCH]* + H*", "values": "as above"}, {"step": "cyclo[C(CHC)CHCHCHCH]* → CHCHCHC(CH)CHC*", "values": "as above"}, {"step": "CHCHCHC(CH)CHC* → CCHCHC(CH)CHC* + H*", "values": "as above"}, {"step": "CCHCHC(CH)CHC* → CCHCHC(C)CHC* + H*", "values": "as above"}, {"step": "CH3C(C)CH* → CH3C(C)C* + H*", "values": "as above"}, {"step": "CH3C(C)C* → CH3CC* + C*", "values": "as above"}, {"step": "CH3CC* → CH3C* + C*", "times": "2", "values": "as above"}, {"step": "CH3C* → CH2C* + H*", "times": "2", "values": "as above"}, {"step": "CH2C* → CHC* + H*", "times": "2", "values": "as above"}, {"step": "CHC* + C* → CCHC*", "times": "2", "values": "as above"}, {"step": "CCHC* + H* → CHCHC*", "rev-vdW-DF2": [-0.09, 0.56, 7.3, 8.3, 9.1], "r²SCAN+rVV10": [-0.06, 0.6, 6.9, 8.0, 8.8], "optB88-vdW": [-0.17, 0.56, 7.3, 8.4, 9.1], "RPBE": [-0.14, 0.56, 7.3, 8.4, 9.1], "bonds_at_the_saddle": "C–H 1.67 Å", "log10_prefactor": 13.3}, {"step": "CHCHC* + C* → CCHCHC*", "rev-vdW-DF2": [-0.28, 1.02, 2.0, 3.9, 5.3], "r²SCAN+rVV10": [-0.14, 1.16, 0.5, 2.7, 4.2], "optB88-vdW": [-0.3, 1.04, 1.8, 3.8, 5.1], "RPBE": [-0.34, 1.01, 2.1, 4.0, 5.4], "bonds_at_the_saddle": "C–C 2.00 Å", "log10_prefactor": 12.9}, {"step": "2 H* → H2*, with no saddle by assumption", "times": "7", "values": "as above"}, {"step": "H2* → H2(g)", "times": "7", "values": "as above"}, {"step": "Ru* → Ru(s)", "values": "as above"}]}, "by_thermodynamics": {"about": "Each reactant's most favourable overall reaction by itself or with the film, whatever its rate, among the calculated solids and this network's gases, by rev-vdW-DF2's free energy at 300 °C.", "Ru(EtCp)(dmpd)": {"reaction": "Ru(EtCp)(dmpd)(g) → Ru(s) + 9 C(s) + 5 CH4(g)", "electronic energy, and free energy at 200, 300 and 400 °C with each gas at 1 bar, in eV": {"rev-vdW-DF2": [-5.27, -7.92, -8.41, -8.88], "r²SCAN+rVV10": [-5.35, -8.01, -8.5, -8.97], "optB88-vdW": [-5.42, -8.07, -8.56, -9.03], "RPBE": [-4.61, -7.27, -7.76, -8.23]}, "agreement": "The functionals agree on the sign at 300 °C, where they differ by up to 0.80 eV, or 10% of its mean size."}, "NH3": {"reaction": "NH3(g) → 3/2 H2(g) + 1/2 N2(g)", "electronic energy, and free energy at 200, 300 and 400 °C with each gas at 1 bar, in eV": {"rev-vdW-DF2": [0.84, -0.01, -0.12, -0.24], "r²SCAN+rVV10": [0.99, 0.14, 0.03, -0.09], "optB88-vdW": [0.77, -0.08, -0.19, -0.31], "RPBE": [0.8, -0.05, -0.16, -0.28]}, "agreement": "The functionals disagree on the sign at 300 °C, where they differ by up to 0.22 eV, or 176% of its mean size."}}, "decomposition_in_the_gas": {"method": "Single points in Gaussian bases in our DFT code, on PBE0-D3(BJ) structures, for the single steps that a search with the learned potential OrbMol-v2 found likeliest. Saddles have transition-state theory's rates, and bonds that break without one a ceiling, from rejoining at every collision. The rates are for 10 Pa of the vapour in 100 Pa of N2, and are forward ones alone, so less is lost where the products rejoin. Surfaces, chains and routes of several steps aren't counted, and can be far faster. Against 5 measured rates of silanes' and aluminium alkyls' eliminations at high pressure, the rates were off by a mean factor of 18.1 in ωB97M-V, 19.8 in PBE0-D3(BJ) and 86.0 in r²SCAN-D4. As free-energy barriers, in ωB97M-V, 8 differences between them of over 0.2 eV (0.68 on average) were 29% off, and 100% had the right sign. So ωB97M-V missed our pass mark (tenfold, with differences under 50% off and 85% right in sign). No transition metal's rate was checked, nor the slowing at low pressure. These rates aren't in the simulation.", "Ru(EtCp)(dmpd)": {"fastest_at_400_°C": "Ru(EtCp)(dmpd) → Ru(cyclo[C(CH2)CHCHCHCH])(dmpd) + CH3", "log10 of a ceiling on the calculated channels' forward rate per second at 200, 300 and 400 °C": {"ωB97M-V": [-18.6, -11.9, -7.2], "PBE0-D3(BJ)": [-16.9, -10.5, -6.0], "r²SCAN-D4": [-13.4, -7.6, -3.6], "ωB97M(2)": [-18.8, -12.1, -7.4]}}, "NH3": {"fastest_at_400_°C": "NH3 → NH2 + H", "log10 of a ceiling on the calculated channels' forward rate per second at 200, 300 and 400 °C": {"ωB97M-V": [-38.2, -29.6, -23.6], "PBE0-D3(BJ)": [-36.8, -28.6, -22.7], "r²SCAN-D4": [-36.3, -28.1, -22.3], "ωB97M(2)": [-38.4, -29.8, -23.8], "CCSD(T)": [-37.9, -29.4, -23.5]}}}}, "simulated_growth": {"about": "Simulated every 25 °C. Growth is the metal's atoms a nm² in the last cycle, and counts from 0.15. It's unlimited, as in chemical vapour deposition, if it's over 30 or if a dose of the precursor by itself still deposits over a quarter as much after 200 to 1,900 s of it, on the shared steps, which lack any traps or routes that this cycle's add. That deposit may then still be changing, by tenfold or more. What one reactant deposits otherwise is named at about that share, and etching is a net loss of the metal. Such rates assume an endless supply of gas. Self-limited growth needn't be saturated, since the cycle may clear the residues that stop a reactant by itself. A window is where growth is self-limited, the metal's share of the deposit is within 9 at.% of the film's, the precursor doesn't go on depositing with its residues, and no foreign solid is named. One is named only if it's favoured at the end of every dose (in unlimited growth, of the precursor's), among the elements and the incomplete set of compounds, nearly all binary, that were calculated. The face also has to hold over one atom a nm² of each of its foreign elements, even if only in whole ligands, so a solid may be favoured within a window too. Of several, the one that gains most for each of its atoms is named, though another may be more stable. Where the cycles swing, and no solid passes that test in all of them, one that passes it in over half of them is named. All four functionals put every checked deposition from a halide, a carbonyl or RuO4 too far uphill, by about half of its enthalpy's mean size, so a lack of growth, or etching, may be false even where they agree.", "doubt": "The precursor's carbon has no sink in the model's main runs, so any that stays shuts the face, and limits the growth by assumption. A lack of deposition by the precursor alone, or a window's upper end, is therefore no sign that it's stable. In the other limit, if its carbon can also become graphite with no barrier, which may be too easy, the precursor alone first goes on depositing at 250 °C in rev-vdW-DF2. Only bare C atoms and chains become graphite, so any other fragments can jam the face, and delay that by over 100 K.", "rev-vdW-DF2": {"outcomes": {"50 to 425 °C": "no growth of Ru, with solid C favoured", "450 to 650 °C": "self-limited growth"}, "°C": [100, 150, 200, 250, 300, 350, 400], "Ru in a cycle": [0, 0, 0, 0, 0, 0, 0.021], "Ru from the precursor alone, with no sink for its carbon": [0, 0, 0, 0, 0, 0, 0], "Ru from the precursor alone, if its residues can form solids, and its carbon graphite, with no barrier": [0, 0, 0, 1.5, 3.6, 25, 530], "C left in broken ligands by its first dose": [20, 20, 20, 19, 19, 19, 19], "at_400_°C_where_the_cycles_give_no_growth": {"left_on_each_nm2": {"N*": 6.7, "CCHCHC*": 1.8, "CCHCHC(C)CHC*": 1.4, "CCHC*": 0.47}, "most_limiting_step": "C* + N* → CN*, in the dose and purge of NH3. Its barrier on the bare face is 2.32 eV. Made ten times faster both ways, it raises the growth a few cycles later from 0.021 to 1.4, the most of 27 tried that pile up no residue. Over the last 20 of 200 more cycles the mean growth is 1.4 with that haste, and 0.021 without."}}, "r²SCAN+rVV10": {"outcomes": {"50 to 450 °C": "no growth of Ru, with solid C favoured", "475 °C": "self-limited growth, with solid C favoured", "500 to 650 °C": "self-limited growth"}, "°C": [100, 150, 200, 250, 300, 350, 400], "Ru in a cycle": [0, 0, 0, 0, 0, 0, 0], "Ru from the precursor alone, with no sink for its carbon": [0, 0, 0, 0, 0, 0, 0], "Ru from the precursor alone, if its residues can form solids, and its carbon graphite, with no barrier": [0, 0, 0, 0, 1.6, 4.0, 42], "C left in broken ligands by its first dose": [21, 20, 20, 20, 19, 19, 19], "at_400_°C_where_the_cycles_give_no_growth": {"left_on_each_nm2": {"N*": 7.4, "CCHCHC*": 2.3, "CCHCHC(C)CHC*": 1.1, "CCHC*": 0.25}, "most_limiting_step": "C* + N* → CN*, in the dose and purge of NH3. Its barrier on the bare face is 2.52 eV. Made ten times faster both ways, it raises the growth a few cycles later from 0.0021 to 0.026, the most of 24 tried that pile up no residue. Over the last 20 of 200 more cycles the mean growth is 0.026 with that haste, and 0.0021 without."}}, "optB88-vdW": {"outcomes": {"50 to 350 °C": "no growth of Ru, with solid C favoured", "375 to 400 °C": "self-limited growth, with solid C favoured", "425 to 650 °C": "self-limited growth"}, "°C": [100, 150, 200, 250, 300, 350, 400], "Ru in a cycle": [0, 0, 0, 0, 0, 0, 0.79], "Ru from the precursor alone, with no sink for its carbon": [0, 0, 0, 0, 0, 0, 0], "Ru from the precursor alone, if its residues can form solids, and its carbon graphite, with no barrier": [0, 0, 0, 1.2, 3.9, 30, 380], "C left in broken ligands by its first dose": [18, 18, 18, 18, 18, 18, 18], "at_350_°C_where_the_cycles_give_no_growth": {"left_on_each_nm2": {"N*": 7.3, "CCHCHC*": 1.7, "CCHCHC(C)CHC*": 1.7, "CCHC*": 0.093}, "most_limiting_step": "C* + N* → CN*, in the dose and purge of Ru(EtCp)(dmpd). Its barrier on the bare face is 2.32 eV. Made ten times faster both ways, it raises the growth a few cycles later from 0.0018 to 0.013, the most of 25 tried that pile up no residue. Over the last 20 of 200 more cycles the mean growth is 0.25 with that haste, and 0.0018 without."}}, "RPBE": {"outcomes": {"50 to 650 °C": "no growth of Ru"}, "°C": [100, 150, 200, 250, 300, 350, 400], "Ru in a cycle": [0, 0, 0, 0, 0, 0, 0], "Ru from the precursor alone, with no sink for its carbon": [0, 0, 0, 0, 0, 0, 0], "Ru from the precursor alone, if its residues can form solids, and its carbon graphite, with no barrier": [0, 0, 0, 0, 0, 0, 0], "C left in broken ligands by its first dose": [0, 0, 0, 0, 0, 0, 0], "at_400_°C_where_the_cycles_give_no_growth": {"left_on_each_nm2": {"N*": 4.1}, "most_limiting_step": "Ru(EtCp)(dmpd)* → Ru(cyclo[C(CHCH3)CHCHCHCH])(dmpd)* + H*, in the dose and purge of Ru(EtCp)(dmpd). Its barrier on the bare face is 0.55 eV. Made ten times faster both ways, it raises the growth a few cycles later from 2.3e-08 to 2.2e-07, the most of 39 tried that pile up no residue. Over the last 20 of 200 more cycles the mean growth is 2.2e-07 with that haste, and 2.3e-08 without."}}, "rev-vdW-DF2, if every adsorbate crowds every other": {"50 to 600 °C": "no growth of Ru, with solid C favoured", "625 °C": "self-limited growth, with solid C favoured", "650 °C": "no growth of Ru, with solid C favoured"}}, "one_simulated_cycle": {"about": "Cycle 5 of rev-vdW-DF2's simulation at 450 °C, on each nm². Only the largest amounts are given.", "doses": [{"dose": "Ru(EtCp)(dmpd)", "gases_given_off_less_taken_up": {"H2(g)": 7.7, "HCN(g)": 4.3, "Ru(EtCp)(dmpd)(g)": -1.4, "N2(g)": 0.053, "cyclo[C(CHCH3)CHCHCHCH](g)": 0.0063}, "left_after_its_purge": {"N*": 5.2, "CCHCHC(C)CHC*": 1.6, "CCHCHC*": 1.3, "CCHC*": 0.79, "CCHCHCCHC*": 0.052}}, {"dose": "NH3", "gases_given_off_less_taken_up": {"H2(g)": 34, "NH3(g)": -25, "HCN(g)": 15, "N2(g)": 2.6}, "left_after_its_purge": {"N*": 6.0, "CN*": 3.5, "C*": 0.16}}]}, "simulated_window_up_to_400_°C": {"rev-vdW-DF2": "none", "r²SCAN+rVV10": "none", "optB88-vdW": "none", "RPBE": "none", "agreement": "No functional has one.", "rev-vdW-DF2, if every adsorbate crowds every other": "none", "solids_within_a_cycle": "At 450 °C rev-vdW-DF2 favours solid C after Ru(EtCp)(dmpd), by 0.80 eV an atom. The model keeps such atoms on top, for another dose to remove, so a real film may be less pure, or that solid.", "self-limited growth, without the window's other conditions": {"rev-vdW-DF2": "none", "r²SCAN+rVV10": "none", "optB88-vdW": "375 to 400 °C", "RPBE": "none"}}}